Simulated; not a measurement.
{"formula": "RbPd2F5", "space_group": "Imma", "property": "surface energy and band edges", "of": {"face": "(2 1 1)", "terminations": ["Pd, with F at 0.44 Å beneath it as cut", "F, with F at 0.18 Å and RbF at 0.53 Å beneath it as cut"]}, "method": {"name": "r²SCAN on a slab", "program": "dft"}, "notes": ["The cut breaks 13.0 Rb–F (2.90 to 3.16 Å) and 5.4 Pd–F (2.16 to 2.17 Å) bonds per nm², for the two new faces together.", "The slab's two sides differ, so its energy and stress are their means, and any pair of numbers is in the order of the terminations.", "The slab is bare and stoichiometric. A learned potential (PET-OMat) chose its cut.", "The remaining notes are on the crystal's structure and ground state.", "r²SCAN can choose the wrong magnetic order, or give one to a crystal that really has none."], "caution": "Some of these results are doubtful; see the notes after them.", "structure": {"cell": {"a": 6.306, "b": 7.747, "c": 10.636}, "sites": [["Rb", "4e", 0, 0.25, 0.6007], ["Pd", "4a", 0, 0, 0], ["Pd", "4c", 0.25, 0.25, 0.25], ["F", "4e", 0, 0.25, 0.9098], ["F", "16j", 0.2341, 0.0705, 0.381]], "relaxed_in": "r²SCAN", "starting_structure": "a calculated one from the Materials Project", "slab": {"atoms": 96, "thickness_A": 16.9, "surface_cell": {"a": 7.3, "b": 13.16, "gamma": 73.9}}}, "values": {"mean_surface_energy_J_per_m2": null, "ionisation_energy_eV": null, "electron_affinity_eV": null}, "ground_state": {"method": "r²SCAN", "program": "dft", "energy_above_hull_meV_per_atom": 4, "magnetic_order": "antiferromagnetic"}, "notes_on_the_results": {"notes": ["As cut, the slab has an electric field inside, from a polar cut or from charge that passes between its sides, and it wasn't relaxed. Another termination of this face needn't have one. Such a field tilts a slab's levels, and makes its energy depend on its thickness. So its figures are unreliable, and none is given as a value.", "The remaining notes are on the crystal's structure and ground state.", "Without a U, the gap in r²SCAN of a compound with moments on an open d shell can be several times too narrow."], "on_the_method": {"known_error": "None applies, since it gives no value."}}, "run_times": {"this_property": ["The learned potential PET-OMat, first guess at the structure, which DFT may not use (16 atoms): 7 s on 4 vCPUs (Intel Xeon).", "The learned potential PET-OMat, screening and relaxations of candidate slabs, 3 runs (at most 96 atoms): from 88 s (1 face) to 7.7 min (12 faces) on 16 vCPUs (AMD EPYC), summing to 12 min.", "r²SCAN single point, 24 runs (spin-polarised): from 14 s (16 atoms, 112 k-points) to 42 min (96 atoms, 40 k-points, cell with vacuum) on 16 vCPUs, summing to 3.8 h.", "r²SCAN single point (160 atoms, 36 k-points, spin-polarised, cell with vacuum): 30 min on 32 vCPUs (Intel Xeon).", "r²SCAN relaxation in a fixed cell, 9 runs (spin-polarised, cell with vacuum): from 2.2 min (32 atoms, 16 k-points, 5 steps) to 20 min (96 atoms, 15 k-points, 6 steps) on 16 vCPUs, summing to 82 min.", "r²SCAN relaxation in a fixed cell (160 atoms, 16 k-points, spin-polarised, cell with vacuum, 7 steps): 27 min on 32 vCPUs (Intel Xeon).", "r²SCAN single point with band energies, 3 runs (spin-polarised): from 14 s (16 atoms, 75 k-points, bands at 1 k-point) to 9.2 min (80 atoms, 16 k-points, bands at 20 k-points, cell with vacuum) on 16 vCPUs (Intel Xeon), summing to 18 min.", "r²SCAN single point with band energies (16 atoms, 36 k-points, bands at 1 k-point, spin-polarised): 15 s on 4 vCPUs (Intel Xeon).", "r²SCAN single point with band energies (160 atoms, 36 k-points, bands at 14 k-points, spin-polarised, cell with vacuum): 38 min on 32 vCPUs (Intel Xeon).", "HSE06 single point with band energies (16 atoms, 36 k-points, bands at 2 k-points, spin-polarised): 54 s on 16 vCPUs (AMD EPYC).", "HSE06 single point, 3 runs (spin-polarised, cell with vacuum): from 3.6 min (32 atoms, 9 k-points) to 26 min (64 atoms, 6 k-points) on 16 vCPUs, summing to 39 min.", "HSE06 single point (96 atoms, 6 k-points, spin-polarised, cell with vacuum): 20 min on 32 vCPUs (Intel Xeon).", "Together these used 162 vCPU-hours.", "These runs were for 5 cuts of its faces together."]}}